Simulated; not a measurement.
{"formula": "RbLuZnO3", "space_group": "Cmcm", "property": "relaxed structure and formation energy", "method": {"name": "r²SCAN", "program": "dft", "known_error": "On oxides and halides in our tests, it missed measured formation enthalpies by 0.07 eV per atom and volumes by 1% on average. Its competing phases and elements may have used any of our builds. Put on one zero, their energies agreed within 0.13 meV per atom in nine of ten, but about one magnetic run in fifty ended in another state."}, "notes": ["A learned potential took the relaxation's first steps, and DFT finished it. No distortion of lower symmetry was looked for, except any that an order of spins or orbitals brings, so the crystal may be unstable against one.", "The hull is built from a list of measured and predicted phases of these elements, in the same method. Most of those were relaxed by a learned potential and then loosely by DFT, which in a few left the potential's cell as it was.", "A label such as O1 counts that element's sites, in the structure's order.", "The formation energy is relative to bcc Rb, hcp Lu (ferromagnetic in r²SCAN, unlike the real metal; the moments lower that metal by about 25 meV per Lu atom), hcp Zn and O₂ molecules.", "Our list of phases has no other structure of this formula, so none was compared.", "The gap in r²SCAN is typically 20 to 30% too narrow, by our tests."], "structure": {"cell": {"a": 3.461, "b": 12.807, "c": 8.915}, "sites": [["Rb", "4c", 0, 0.2804, 0.25], ["Lu", "4a", 0, 0, 0], ["Zn", "4c", 0, 0.5573, 0.25], ["O", "4c", 0, 0.9681, 0.25], ["O", "8f", 0, 0.3929, 0.5502]], "relaxed_in": "r²SCAN", "before_relaxation": {"source": "a calculated one from the Open Quantum Materials Database", "space_group": "Cmcm", "cell": {"a": 3.404, "b": 12.768, "c": 8.792}, "sites": [["Rb", "4c", 0, 0.2815, 0.25], ["Lu", "4a", 0, 0, 0], ["Zn", "4c", 0, 0.5606, 0.25], ["O", "4c", 0, 0.967, 0.25], ["O", "8f", 0, 0.3905, 0.5456]]}}, "values": {"formation_energy_eV_per_atom": -2.448, "energy_above_hull_meV_per_atom": 63, "cohesive_energy_eV_per_atom": 4.96, "band_gap_eV": 3.2, "gap_is_direct": false, "least_direct_gap_eV": 3.23, "density_g_per_cm3": 6.28, "volume_Å3_per_atom": 16.46, "magnetic_order": "none", "dimensions_of_bonding": 3, "is_polar": false, "nearest_neighbours_Å": {"Zn–O": 1.89, "Lu–O": 2.25, "Rb–O": 2.96}, "neighbours": {"Rb": "8 O (2 at 2.96, 2 at 3.04 and 4 at 3.33 Å) and 2 Zn at 3.34 Å", "Lu": "6 O (4 at 2.25 and 2 at 2.27 Å) [LuO₆ octahedron, angles 80 to 100°]", "Zn": "4 O (2 at 1.89 and 2 at 2.07 Å) [ZnO₄, with angles of 101, 113 and 141°]", "O1": "2 Zn at 2.07 Å, 2 Lu at 2.27 Å and 2 Rb at 2.96 Å", "O2": "1 Zn at 1.89 Å, 2 Lu at 2.25 Å and 3 Rb (1 at 3.04 and 2 at 3.33 Å)"}, "shortest_distances_of_other_pairs_Å": {"Lu–Zn": 2.92, "Rb–Rb": 3.46, "Lu–Lu": 3.46, "Zn–Zn": 3.46, "Rb–Lu": 3.98}, "lowest_mixture_of_other_formulas": [{"formula": "RbLuO2", "space_group": "P6_3/mmc", "share_of_atoms": 0.667, "formation_energy_eV_per_atom": -2.948, "structure_is_by_analogy": true}, {"formula": "ZnO", "space_group": "P6_3mc", "share_of_atoms": 0.333, "formation_energy_eV_per_atom": -1.636, "structure_is_from": "the Materials Project"}], "energy_above_that_mixture_meV_per_atom": 63}, "notes_on_the_results": {"notes": ["Through its 6 O, Lu shares edges with 2 Lu and 4 Zn, and corners with 2 Lu (Lu–O–Lu 159°). Through its 4 O, Zn shares edges with 4 Lu, and corners with 2 Zn (Zn–O–Zn 113°). That count leaves out Rb.", "The RbLuO₂ in the mixture lies 2 meV per atom below a measured form, which is in space group R-3m (COD 1528053).", "No moments survive from a start with parallel spins.", "The band gap is indirect, from a point near k = (0.13, 0, 0.33) to Γ. The least direct gap lies at Γ. Here k is in the reciprocal axes of the conventional cell."]}, "run_times": {"relaxation_and_ground_state": ["The learned potential PET-MAD, first guess at the structure, which DFT may not use (12 atoms): 11 s on 4 vCPUs (AMD EPYC).", "r²SCAN single point, 2 runs (12 atoms): 26 s (81 k-points, spin-polarised) and 28 s (270 k-points) on 4 vCPUs (Intel Xeon).", "r²SCAN relaxation (12 atoms, 81 k-points, 5 steps): 27 s on 4 vCPUs (Intel Xeon).", "r²SCAN single point with band energies, 2 runs (12 atoms, 81 k-points): 13 s (bands at 15 k-points) and 29 s (bands at 83 k-points) on 4 vCPUs (Intel Xeon).", "Together these used 8.9 vCPU-minutes."]}}